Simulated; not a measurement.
{"material": "amorphous B₅₇Ge₄₃ oxide", "family": "silicate glasses and oxynitrides", "design": {"base": "B", "second": "Ge", "second_percent": 43, "third": null, "third_percent": 0, "fourth": null, "fourth_percent": 0, "nitrogen": 0}, "nominal_atomic_percent": {"B": 20.99, "Ge": 15.84, "O": 63.17}, "method": "One cell of this glass, which learned potentials quenched from the melt and DFT then relaxed. One cell's values scatter about the glass's. Springs kept the hot anions from pairing. So fast a quench leaves more disorder than a real glass has, and the composition may really crystallise or unmix. VASP then calculated the cells in r²SCAN+rVV10 at one k-point, without spin. A cell counts as relaxed if no force is over 0.15 eV/Å. A learned potential proposes how the ions follow a strain or a field, and directions in which it slides are pinned. That can leave one cell's modulus a fifth too high. The moduli are Voigt's averages, an upper bound. Neighbours are counted within 1.32 times the cation's usual distance to its three nearest anions, and their means are over the cations. The mean bond length averages each kind of bond's median. The formation energy is from the elements' crystals and molecules, whose runs had their own cutoff and k-meshes, with no correction. The electrons' responses are plain r²SCAN's. The spectrum is of independent electrons on a finer mesh, with the empty bands raised by HSE06's shift. Tauc's line is fitted where α is 30,000 to 200,000 per cm, and no gap is given where it ends well below the cells' lowest transitions. The index is at 633 nm, from ε∞ in a finite field, with that spectrum's dispersion.", "check_against_measurements": {"summary": "Against measurements on dense films and bulk glasses of oxides and oxynitrides, this method's mean error, and its root-mean-square error in a change, were: density 1% low and 5% (45 cases); Young's modulus 18% low and 21% (29 cases); index 1% high and 3% (34 cases); dielectric constant κ 3% low and 37% (76 cases); Tauc gap 13% low and 23% (31 cases, and 1 with no value). Over amorphous materials of all sorts, they were 1% high and 2% for 50 bond lengths, and 1% high and 13% for 53 coordination numbers. No formation energy or thermal conductivity was compared.", "properties": {"density": {"bar": "met", "least_change_taken_as_resolved": "12%"}, "Young's modulus": {"bar": "missed, with an error in a change of 21% (23% among films), against a bar of 11% and 64% for predicting no change", "least_change_taken_as_resolved": "26%"}, "refractive index": {"bar": "missed, with an error in a change of 4.1% among films, against a bar of 3.5% and 19% for predicting no change", "least_change_taken_as_resolved": "7%"}, "dielectric constant κ": {"bar": "missed, with an error in a change of 37% (45% among films), against a bar of 15% and 90% for predicting no change", "least_change_taken_as_resolved": "57%"}, "Tauc gap": {"bar": "missed, with an error in a change of 23%, against a bar of 9% and 39% for predicting no change", "least_change_taken_as_resolved": "26%"}, "mean bond length": {"bar": "missed, with an error in a change of 2.7% among films, against a bar of 2% and 22% for predicting no change", "least_change_taken_as_resolved": "4%"}, "mean coordination number": {"bar": "missed, with an error in a change of 13% (15% among films), against a bar of 10% and 69% for predicting no change", "least_change_taken_as_resolved": "17%"}}}, "atoms_in_the_cell": {"B": 22, "Ge": 16, "O": 65}, "density_g_per_cm3": 2.969, "youngs_modulus_gpa": 38.852, "mean_coordination": 3.421, "mean_bond_length_angstrom": 1.558, "formation_energy_ev_per_atom": -2.13, "bulk_modulus_gpa": 26.52, "shear_modulus_gpa": 15.469, "failures": [], "structure_from_the_learned_potential": {"cubic_cell_side_angstrom": 11.111, "positions_angstrom": {"B": [[9.587, 10.675, 10.207], [10.901, 8.423, 9.567], [2.298, 3.093, 5.82], [7.479, 5.864, 6.585], [3.047, 10.502, 4.966], [9.461, 1.522, 0.61], [3.662, 3.143, 8.99], [6.875, 2.601, 9.301], [10.54, 6.746, 4.864], [1.766, 4.366, 7.877], [3.269, 9.77, 9.75], [5.833, 1.525, 0.085], [5.646, 8.632, 10.158], [5.089, 1.143, 8.397], [3.043, 9.163, 2.155], [4.42, 5.09, 10.293], [5.512, 6.798, 0.519], [8.291, 2.463, 2.689], [8.312, 4.749, 8.755], [5.301, 0.357, 4.528], [7.355, 11.078, 6.011], [5.895, 2.239, 3.307]], "Ge": [[4.267, 0.067, 0.637], [0.63, 1.228, 6.55], [1.959, 5.039, 0.647], [10.01, 4.17, 10.98], [1.703, 3.221, 3.02], [10.165, 8.834, 3.304], [6.017, 4.99, 4.42], [7.426, 7.535, 4.278], [4.663, 7.301, 3.291], [0.799, 7.911, 0.997], [9.593, 0.581, 7.64], [0.506, 6.745, 7.431], [9.799, 4.656, 3.027], [5.793, 9.537, 7.658], [2.876, 8.817, 7.195], [0.779, 0.481, 3.559]], "O": [[6.344, 1.67, 8.424], [11.08, 10.795, 7.147], [0.632, 7.701, 10.385], [7.03, 1.957, 2.595], [9.294, 5.058, 9.664], [8.486, 8.806, 3.756], [5.905, 8.355, 3.93], [2.393, 3.562, 8.774], [6.493, 8.901, 9.133], [6.548, 0.514, 5.067], [6.686, 4.875, 6.043], [9.272, 1.932, 1.908], [4.406, 10.597, 5.068], [9.668, 2.46, 10.751], [0.122, 1.411, 4.875], [3.173, 5.539, 10.63], [4.844, 10.985, 7.962], [10.673, 10.471, 3.097], [1.459, 6.418, 1.586], [10.721, 6.144, 6.057], [9.541, 0.19, 0.314], [2.617, 3.111, 4.5], [2.25, 1.86, 6.487], [0.635, 4.225, 10.99], [2.399, 9.496, 8.739], [3.975, 1.852, 8.728], [4.582, 8.415, 7.081], [6.674, 2.454, 10.659], [9.703, 6.163, 3.924], [7.631, 3.572, 8.76], [6.088, 7.992, 0.173], [10.534, 2.109, 7.537], [2.701, 3.969, 1.812], [2.334, 9.951, 5.981], [10.348, 8.124, 1.723], [2.046, 7.344, 6.874], [4.524, 5.936, 4.383], [5.516, 5.798, 10.672], [4.99, 1.213, 3.518], [4.619, 3.992, 9.494], [7.116, 9.86, 6.6], [8.901, 0.131, 9.152], [7.687, 7.086, 5.966], [4.106, 10.006, 1.907], [3.056, 10.881, 10.514], [2.02, 4.235, 6.516], [8.097, 5.693, 7.788], [4.655, 1.82, 0.783], [8.585, 3.49, 3.556], [3.185, 8.213, 3.138], [1.898, 9.226, 1.409], [0.325, 4.219, 3.381], [5.583, 3.445, 3.826], [10.704, 7.972, 8.294], [8.462, 0.681, 6.324], [9.434, 4.946, 1.338], [1.177, 1.679, 2.348], [2.377, 10.935, 3.862], [10.289, 9.521, 10.098], [7.137, 5.976, 3.456], [0.91, 5.312, 8.342], [5.924, 0.149, 11.008], [4.291, 8.897, 10.07], [4.933, 6.558, 1.714], [11.042, 7.992, 4.583]]}}, "structure_relaxed_by_dft": {"cubic_cell_side_angstrom": 11.092, "positions_angstrom": {"B": [[9.571, 10.646, 10.198], [10.878, 8.397, 9.544], [2.3, 3.075, 5.807], [7.458, 5.867, 6.581], [3.024, 10.474, 4.947], [9.457, 1.521, 0.608], [3.667, 3.12, 8.98], [6.89, 2.597, 9.291], [10.523, 6.739, 4.853], [1.759, 4.342, 7.872], [3.267, 9.784, 9.733], [5.846, 1.532, 0.102], [5.647, 8.623, 10.144], [5.1, 1.125, 8.384], [3.016, 9.164, 2.168], [4.431, 5.079, 10.271], [5.498, 6.791, 0.532], [8.278, 2.466, 2.681], [8.316, 4.753, 8.743], [5.277, 0.358, 4.511], [7.339, 11.083, 6.0], [5.877, 2.236, 3.284]], "Ge": [[4.262, 0.078, 0.651], [0.637, 1.203, 6.546], [1.979, 5.037, 0.636], [10.015, 4.162, 10.956], [1.718, 3.222, 3.005], [10.131, 8.822, 3.288], [5.998, 4.981, 4.413], [7.39, 7.535, 4.269], [4.62, 7.29, 3.293], [0.795, 7.9, 0.986], [9.571, 0.589, 7.635], [0.498, 6.715, 7.424], [9.786, 4.648, 3.024], [5.808, 9.497, 7.63], [2.871, 8.801, 7.185], [0.765, 0.485, 3.542]], "O": [[6.351, 1.662, 8.422], [11.04, 10.756, 7.131], [0.64, 7.672, 10.353], [7.012, 1.969, 2.561], [9.302, 5.066, 9.648], [8.448, 8.802, 3.73], [5.861, 8.351, 3.936], [2.398, 3.543, 8.765], [6.501, 8.858, 9.109], [6.521, 0.535, 5.062], [6.666, 4.872, 6.038], [9.268, 1.946, 1.904], [4.383, 10.585, 5.062], [9.668, 2.453, 10.722], [0.127, 1.416, 4.871], [3.179, 5.543, 10.587], [4.863, 10.943, 7.959], [10.622, 10.47, 3.085], [1.466, 6.411, 1.579], [10.705, 6.121, 6.039], [9.527, 0.186, 0.324], [2.626, 3.103, 4.487], [2.259, 1.835, 6.47], [0.659, 4.194, 10.978], [2.396, 9.504, 8.722], [3.981, 1.83, 8.709], [4.579, 8.387, 7.058], [6.695, 2.451, 10.652], [9.688, 6.164, 3.902], [7.642, 3.571, 8.75], [6.064, 7.992, 0.193], [10.536, 2.106, 7.541], [2.729, 3.966, 1.801], [2.309, 9.925, 5.966], [10.32, 8.101, 1.71], [2.053, 7.309, 6.898], [4.492, 5.917, 4.384], [5.525, 5.785, 10.668], [4.975, 1.198, 3.484], [4.627, 3.969, 9.484], [7.128, 9.844, 6.569], [8.878, 0.12, 9.143], [7.662, 7.09, 5.956], [4.097, 9.988, 1.914], [3.052, 10.895, 10.503], [2.014, 4.213, 6.51], [8.078, 5.706, 7.786], [4.655, 1.835, 0.79], [8.57, 3.486, 3.563], [3.144, 8.215, 3.159], [1.877, 9.229, 1.403], [0.337, 4.217, 3.379], [5.563, 3.428, 3.836], [10.67, 7.951, 8.268], [8.429, 0.728, 6.333], [9.426, 4.931, 1.333], [1.18, 1.68, 2.326], [2.357, 10.895, 3.832], [10.278, 9.494, 10.091], [7.111, 5.971, 3.437], [0.89, 5.28, 8.338], [5.922, 0.147, 11.011], [4.299, 8.922, 10.052], [4.887, 6.55, 1.716], [11.012, 7.997, 4.581]]}}, "run_times": ["melt and quench on the learned potential PET-MAD-S 1.6 (with VASP's single points, to correct its pressure), 6 runs (98 to 103 atoms): 5,451 to 23,167 s each on 4 vCPUs (AMD EPYC).", "r²SCAN+rVV10 relaxation in VASP, 6 runs (98 to 103 atoms): 316 to 10,839 s each on 16 vCPUs (AMD EPYC, Intel Xeon).", "r²SCAN response to a field in VASP, 4 runs (98 to 103 atoms): 1,157 to 2,256 s each on 16 vCPUs (AMD EPYC, Intel Xeon).", "r²SCAN+rVV10 force constants in VASP, 4 runs (98 to 103 atoms): 1,189 to 1,514 s each on 16 vCPUs (AMD EPYC, Intel Xeon).", "r²SCAN+rVV10 elastic constants in VASP, 6 runs (98 to 103 atoms): 1,864 to 4,694 s each on 16 vCPUs (AMD EPYC, Intel Xeon).", "HSE06 levels in VASP, 4 runs (98 to 103 atoms): 196 to 295 s each on 16 vCPUs (AMD EPYC).", "r²SCAN optical spectrum in VASP, 4 runs (98 to 103 atoms): 435 to 1,428 s each on 16 vCPUs (AMD EPYC, Intel Xeon).", "r²SCAN response to a field in VASP (again, by damped steps, as the Born charges had missed their sum rule), 2 runs (98 to 103 atoms): 1,356 to 3,359 s each on 16 vCPUs (AMD EPYC)."]}